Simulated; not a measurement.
{"formula": "Cs2Rb4Zn2O5", "space_group": "C2/m", "property": "effective masses", "method": {"name": "r²SCAN without spin–orbit coupling or phonons, as the bare bands' conductivity masses, averaged over each edge's carriers at 300 K", "program": "The DFT code and BoltzTraP2 26.3.1", "known_error": "We have no test on bands as narrow as its holes', whose masses depend strongly on the functional, and whose real carriers often hop as small polarons, while in our tests the electrons' masses of 12 semiconductors were 8% off HSE06's."}, "notes": ["A carrier's mass is the harmonic mean over directions.", "The distance to the next band is the least at one k-point, among the states within 0.1 eV of the edge.", "A density-of-states mass gives the effective density of states at 300 K, and can lie under the conductivity mass where a band isn't parabolic.", "Coordinates of k are in the reciprocal axes of the conventional cell.", "The remaining notes are on the crystal's structure and ground state.", "The gap of an oxide of Zn, Cd, In or tetravalent Sn in r²SCAN is often half the real one."], "caution": "Some of these results are doubtful; see the notes after them.", "structure": {"cell": {"a": 7.1, "b": 12.056, "c": 6.986, "beta": 91.29}, "sites": [["Cs", "4i", 0.3386, 0, 0.6986], ["Rb", "4g", 0, 0.232, 0], ["Rb", "4h", 0, 0.2206, 0.5], ["Zn", "4i", 0.2007, 0, 0.1897], ["O", "2a", 0, 0, 0], ["O", "8j", 0.2025, 0.3632, 0.7279]], "relaxed_in": "r²SCAN", "starting_structure": "a calculated one from the Open Quantum Materials Database"}, "values": {"electron_mass_mₑ": 0.41, "electron_masses_by_direction_mₑ": {"along [101]": 0.36, "along b": 0.4, "along [10−1]": 0.49}, "electron_density_of_states_mass_mₑ": 0.4, "effective_density_of_conduction_states_at_300_K_per_cm3": 6.4e+18, "conduction_bottom_at": "Γ", "distance_to_the_next_conduction_band_eV": 1.51, "hole_mass_mₑ": 17, "hole_masses_by_direction_mₑ": {"along [101]": 12, "along b": 14, "at 2° from [10−1]": 41}, "hole_density_of_states_mass_mₑ": 15, "effective_density_of_valence_states_at_300_K_per_cm3": 1.4e+21, "valence_top_at": "near k = (0.64, 0.06, 0.13)", "distance_to_the_next_valence_band_eV": 0.02}, "ground_state": {"method": "r²SCAN", "program": "dft", "energy_above_hull_meV_per_atom": 0, "magnetic_order": "none"}, "notes_on_the_results": {"notes": ["HSE06 puts the valence top at zone-boundary point k = (0, 1, 0), so the holes' masses may differ from these.", "The remaining notes are on the crystal's structure and ground state.", "The crystal's relaxation began in space group Cm with 13 atoms in the primitive cell, and ended within 0.03 Å of the higher symmetry of space group C2/m."]}, "run_times": {"this_property": ["r²SCAN single point with band energies, 6 runs (13 atoms, 32 k-points): from 10 s (bands at 55 k-points) to 47 s (bands at 278 k-points) on 16 vCPUs (Intel Xeon), summing to 2.8 min.", "r²SCAN single point with band energies (13 atoms, 32 k-points, bands at 1 k-point): 7 s on 4 vCPUs (AMD EPYC).", "BoltzTraP2, band interpolation and Boltzmann transport (13 atoms, 5 bands, 476 irreducible k-points): 26 s on 4 vCPUs (AMD EPYC).", "Together these used 47 vCPU-minutes."]}}